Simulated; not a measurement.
{"formula": "MnNb2O6", "space_group": "Pbcn", "property": "lattice thermal conductivity", "of": {"temperature_K": 300}, "method": {"name": "the phonons' Boltzmann equation with three-phonon, four-phonon and isotope scattering but none by spins, and wave-like tunnelling between branches, on forces from r²SCAN+U", "program": "The DFT code, phono3py 4.13 and FourPhonon 1.3, with our own scripts for the force constants", "known_error": "In our test of r²SCAN near 300 K on 44 crystals that are bonded in three dimensions, it lay typically 13% above single crystals' measured values and 50% above polycrystals', and one in ten was off by a factor of 2. None of those was a metal or a magnet, or held hydrogen."}, "notes": ["The conductivity is a mean over directions, for the perfect lattice as it is at 0 K, whether or not that survives to this temperature.", "The force constants were fitted to the forces in 20 randomly displaced supercells, with Born charges found by perturbation theory with PBEsol+U, on the crystal as relaxed in that, with a U of 3.9 eV on Mn.", "The strongest bonds set the cubic forces' share, which says little of a loosely held atom.", "The carriers' medians are weighted by the heat that each mode carries, and that of the free path needn't be the product of the other two. These medians follow whichever modes still carry the heat, so more scattering can raise them.", "Branches are counted from the lowest at each wavevector.", "The phonons' mesh has 147 wavevectors, and a listed mode's share of the heat is that of all its equivalent wavevectors together. The modes nearest Γ also stand for the longer waves that the mesh misses, so their shares, and those of the lowest frequencies, depend on the mesh.", "Tunnelling between branches is in the conductivity, and is left out of the shares of the heat and of the medians.", "The grains' walls are taken to scatter every phonon. The values by axis within one grain have the bulk crystal's tunnelling.", "An element's sites are numbered in the order in which the structure lists them.", "The heat capacity and the diffusivity too are the vibrations' alone.", "Wavevectors q are in the reciprocal axes of the conventional cell.", "The remaining notes are on the crystal's structure and ground state.", "In our tests on oxides of divalent Mn or Ni, the gap in r²SCAN with a U was mostly too narrow, by up to 1.8 eV.", "r²SCAN+U can choose the wrong magnetic order, or give one to a crystal that really has none."], "structure": {"cell": {"a": 14.459, "b": 5.786, "c": 5.08}, "sites": [["Mn", "4c", 0, 0.1776, 0.25], ["Nb", "8d", 0.1621, 0.3181, 0.7584], ["O", "8d", 0.0817, 0.117, 0.9047], ["O", "8d", 0.0987, 0.4005, 0.4397], ["O", "8d", 0.2444, 0.3723, 0.0866]], "relaxed_in": "r²SCAN+U (U = 1.7 eV on Mn)", "starting_structure": "a measured one from the Crystallography Open Database"}, "values": {"conductivity_W_per_m_K": 5.3, "conductivity_by_axis_W_per_m_K": {"a": 4.3, "b": 4.5, "c": 7.2}, "isotopically_pure_conductivity_W_per_m_K": 5.3, "conductivity_in_100_nm_grains_W_per_m_K": 3.9, "conductivity_by_axis_within_one_100_nm_grain_W_per_m_K": {"a": 3.0, "b": 3.3, "c": 5.4}, "frequency_below_which_heat_is_carried_in_100_nm_grains_cm-1": {"50%": 84, "90%": 233}, "percent_of_heat_by_the_lowest_three_branches_in_100_nm_grains": 49, "lattice_thermal_diffusivity_mm2_per_s": 2.0, "isochoric_heat_capacity_MJ_per_m3_K": 2.67, "heat_carriers": {"median_free_path_nm": 29, "median_speed_km_per_s": 3.0, "median_lifetime_ps": 8.2, "percent_of_heat_capacity_that_carries_half_the_heat": 0.79}, "frequency_below_which_heat_is_carried_cm-1": {"50%": 68, "90%": 188}, "percent_of_heat_by_frequency_cm-1": {"0 to 50": 35, "50 to 100": 37, "100 to 150": 12, "150 to 200": 7, "200 to 250": 3, "250 to 300": 2, "over 300": 5}, "percent_of_heat_by_branch": {"1": 24, "2": 19, "3": 17, "4": 5, "5": 8, "6": 3, "7 to 108": 24}, "modes_that_carry_the_most_heat": [{"branch": 3, "at": "q = (0, 0, 1/7)", "equivalent_wavevectors": 2, "frequency_cm-1": 64, "speed_km_per_s": 6.2, "lifetime_ps": 17, "percent_of_heat": 3.9}, {"branch": 1, "at": "q = (1/3, 1/7, 0)", "equivalent_wavevectors": 4, "frequency_cm-1": 35, "speed_km_per_s": 3.0, "lifetime_ps": 50, "percent_of_heat": 3.8}, {"branch": 3, "at": "q = (1/3, 0, 0)", "equivalent_wavevectors": 2, "frequency_cm-1": 49, "speed_km_per_s": 6.0, "lifetime_ps": 21, "percent_of_heat": 3.7}, {"branch": 1, "at": "q = (1/3, 0, 1/7)", "equivalent_wavevectors": 4, "frequency_cm-1": 39, "speed_km_per_s": 3.1, "lifetime_ps": 37, "percent_of_heat": 3.3}, {"branch": 1, "at": "q = (1/3, 1/7, 1/7)", "equivalent_wavevectors": 8, "frequency_cm-1": 48, "speed_km_per_s": 3.1, "lifetime_ps": 19, "percent_of_heat": 3.0}, {"branch": 1, "at": "q = (0, 0, 1/7)", "equivalent_wavevectors": 2, "frequency_cm-1": 35, "speed_km_per_s": 3.7, "lifetime_ps": 32, "percent_of_heat": 2.6}, {"branch": 3, "at": "q = (0, 1/7, 0)", "equivalent_wavevectors": 2, "frequency_cm-1": 49, "speed_km_per_s": 5.8, "lifetime_ps": 15, "percent_of_heat": 2.5}, {"branch": 2, "at": "q = (0, 1/7, 0)", "equivalent_wavevectors": 2, "frequency_cm-1": 30, "speed_km_per_s": 3.5, "lifetime_ps": 40, "percent_of_heat": 2.5}], "heat_capacity_weighted_anharmonic_linewidth_percent_of_frequency": 1.9, "cubic_forces_at_classical_thermal_displacements_percent_of_harmonic": 15, "four_phonon_percent_of_heat_carrying_phonons_scattering": 4, "tunnelling_percent_of_conductivity": 12}, "ground_state": {"method": "r²SCAN+U", "program": "dft", "energy_above_hull_meV_per_atom": 0, "magnetic_order": "antiferromagnetic"}, "notes_on_the_results": {"notes": ["The forces are those of the antiferromagnetic state that was calculated, at 0 K. Its spins then have less symmetry than the crystal, so the fit averages the force constants over their domains, and misses the harmonic forces by 0.4%. Heat that the spins carry is left out, and so is their scattering of phonons. That scattering would lower the lattice's part, above all where the spins are disordered. In our test at 300 K, MnF₂, MnO and MnTe, and NiO and Fe₂O₃ with a U, came out at 0.7 to 1.4 times their measured conductivities, but Cr₂O₃ at 3.4 times.", "The conductivity would be 4% higher without four-phonon scattering, and 1% higher in the relaxation-time approximation.", "Our own correction for the longest sound waves, which phono3py's mesh samples poorly, gives 15% of the conductivity.", "Tunnelling isn't calculated again for the mean values without four-phonon scattering, with one isotope of each element and in grains, but is held at 0.63 W/(m K).", "By the fitted force constants, the lowest optical mode at Γ is 67 cm⁻¹, moving the atoms mostly along b, with 71% of its kinetic energy on Nb and 29% on O (13% on O3); and the lowest mode of the waves that double the cell, at q = (1/2, 0, 0), is 38 cm⁻¹, moving the atoms mostly along b, with 57% of its kinetic energy on Nb, 28% on O and 15% on Mn. Under 40 cm⁻¹ the fit can be off by tens of cm⁻¹, and can hide a weak instability.", "A separate calculation of its harmonic spectrum, by frozen waves, found no imaginary mode at its own wavevectors."]}, "run_times": {"this_property": ["Drawing of randomly displaced supercells: 4 s on 4 vCPUs (AMD EPYC).", "r²SCAN+U single point, 24 runs (spin-polarised): from 41 s (216 atoms, 1 k-point) to 6.1 min (360 atoms, 2 k-points) on 16 vCPUs, summing to 60 min.", "PBEsol+U single point, 2 runs (72 atoms, spin-polarised): 36 s (48 k-points) and 57 s (12 k-points) on 16 vCPUs (AMD EPYC).", "PBEsol+U relaxation (72 atoms, 12 k-points, spin-polarised, 6 steps): 39 s on 16 vCPUs (AMD EPYC).", "PBEsol+U single point with band energies, 3 runs (72 atoms, 48 k-points, spin-polarised): from 55 s (bands at 20 k-points) to 85 s (bands at 50 k-points) on 16 vCPUs (AMD EPYC), summing to 3.6 min.", "PBEsol+U DFPT permittivity and Born charges with their ground state (72 atoms, 20 k-points, 24-point k-mesh for the field's response in a reduced basis, spin-polarised): 22 min on 32 vCPUs (AMD EPYC).", "phono3py and FourPhonon, phonon Boltzmann transport with three-phonon scattering and randomly sampled four-phonon processes, after a fit of force constants to given forces (36 atoms, 147 three-phonon q-points): 11 min on 16 vCPUs (AMD EPYC).", "Together these used 32 vCPU-hours."]}}